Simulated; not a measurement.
{"formula": "Na3Cr3SiSe8", "space_group": "R-3m", "property": "refractive index and optical absorption", "method": {"name": "r²SCAN by independent particles, moved to HSE06's gap, without excitons, local fields, phonons or spin–orbit coupling", "program": "dft", "known_error": "We have no test on magnets, and in our tests on 54 other crystals with direct gaps over 1.2 eV, it missed the refractive index measured below the gap by 3% on average."}, "notes": ["In a magnet one shift for all transitions is crude, and those within an ion's own shell, which colour many such crystals, are missing. Its magnetic order, with its orbitals, has less symmetry than the given structure, and so adds to any difference between polarisations. Domains, or warmth, would average that part out.", "HSE06 can open a false gap in a magnetic chalcogenide, pnictide or intermetallic compound of V, Cr, Fe, Co or Ni that is really a metal, or make a real gap far too wide: in one of our tests three times the measured one.", "The onsets share the error of HSE06's gap. In our tests on 44 magnetic insulators of 3d metals, HSE06 missed the measured gap, mostly an edge of absorption, by 0.7 eV on average, and was usually too wide.", "The remaining notes are on the crystal's structure and ground state.", "r²SCAN can choose the wrong magnetic order, or give one to a crystal that really has none."], "caution": "Some of these results are doubtful; see the notes after them.", "values": {"refractive_index_at_long_wavelengths": 2.8, "electronic_permittivity": 7.82, "refractive_index_at_589_nm": 3.43, "refractive_index_at_589_nm_by_polarisation": {"across c": 3.66, "along c": 2.9}, "birefringence_at_long_wavelengths": 0.395, "birefringence_at_589_nm": 0.804, "abbe_number": null, "onset_of_direct_absorption_at_1_per_μm_eV": 1.52, "onset_above_band_gap_eV": 0.26, "onset_of_direct_absorption_at_10_per_μm_eV": 2.28, "direct_absorption_at_589_nm_per_μm": 2.7, "efficiency_of_an_ideal_solar_cell_0.5_μm_thick_by_direct_absorption_percent": 23.5}, "structure": {"cell": {"a": 7.36, "c": 20.841}, "sites": [["Na", "9d", 0.5, 0, 0.5], ["Cr", "9e", 0.5, 0, 0], ["Si", "3a", 0, 0, 0], ["Se", "6c", 0, 0, 0.2659], ["Se", "18h", 0.1628, 0.8372, 0.0659]], "relaxed_in": "r²SCAN", "starting_structure": "a calculated one from the Alexandria database"}, "ground_state": {"method": "r²SCAN", "program": "dft", "energy_above_hull_meV_per_atom": 19, "magnetic_order": "antiferromagnetic"}, "notes_on_the_results": {"notes": ["Every transition is moved up by 0.34 eV, which makes the least direct gap 1.27 eV, as in HSE06. That is also its band gap.", "The transition across r²SCAN's least direct gap is weak: its Kane energy 2|p|²/m is 0.19 eV, as a mean over polarisations (0.28 across c and 0.00 along c). The first transition at that point whose mean Kane energy is 1 eV or more lies 1.65 eV higher.", "Some polarisation reaches 1 per μm at 1.40 eV, and at 2.08 eV all of them do, a spread of 0.68 eV. By axis, it is first reached at 1.40 eV across c and 2.04 eV along c. In between, the strongest absorption falls back to 0.94 per μm, at 1.87 eV.", "Up to 8 eV, the mean ε₂, smoothed by 0.1 eV, has peaks of 7.5 at 3.1 eV, 8.5 at 4.1 eV and 6.8 at 5.8 eV.", "Light of 589 nm lies above the direct gap, so the index there is the real part of a complex one, which we haven't tested and which can change fast with the wavelength. The mean index rises by 0.3846 from 656 to 486 nm, for an Abbe number of 6.3, which doesn't count, since the crystal absorbs at or near those wavelengths.", "Sunlight (AM1.5G) offers 36.9 mA/cm² above the band gap of 1.27 eV, of which a film 500 nm thick on a mirror, with no reflection at its front, absorbs 26.6. With only the radiative loss of a perfect absorber with that gap, a film's efficiency would be 23.5%.", "The order of its spins splits polarisations that the given structure makes alike, so the spread of the onsets is unsure, and the birefringence may owe something to that order.", "The remaining notes are on the crystal's structure and ground state.", "In its magnetic order, a distortion strains the crystal by up to 0.2% and shifts atoms by up to 0.02 Å, which is averaged out in the structure that is given.", "Without a U, the gap in r²SCAN of a compound with moments on an open d shell can be several times too narrow."]}, "run_times": {"this_property": ["HSE06 single point with band energies (30 atoms, 12 k-points, bands at 6 k-points, spin-polarised): 3.8 min on 32 vCPUs (Intel Xeon).", "PBEsol+U single point (30 atoms, 6 k-points, spin-polarised): 30 s on 4 vCPUs (Intel Xeon).", "HSE06 single point (30 atoms, 12 k-points, spin-polarised): 66 s on 32 vCPUs (Intel Xeon).", "r²SCAN single point with independent-particle optics (30 atoms, 64 k-points, 354 bands, k·p interpolation between the k-points, spin-polarised): 8.8 min on 16 vCPUs (Intel Xeon).", "r²SCAN single point with independent-particle optics (30 atoms, 64 k-points, 1 k-point for the optics, 73 empty bands, spin-polarised): 3.6 min on 16 vCPUs (Intel Xeon).", "Together these used 5.9 vCPU-hours."]}}